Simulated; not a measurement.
{"formula": "Zr2FeGe", "space_group": "P2_1/m", "property": "orbital make-up of the electronic states", "method": {"name": "r²SCAN, with Löwdin's projections of the states", "program": "our DFT code", "known_error": "In our tests on 61 crystals, our DFT code and VASP agreed within 0.05 eV on a centre and 1 point on a share nine times in ten, but another choice of orbitals often changes a share by 10 to 60% of itself, and typically moves a centre by 0.1 eV, or by 0.3 for an early metal's d and 0.7 for a metal's p."}, "notes": ["Our DFT code projects the states on free atoms' orbitals, made orthogonal by Löwdin's method, and our own script averages over energy, so counts and shares are approximate.", "A shell's centre is the mean energy of the middle 80% of its filled states, over all its element's atoms, and its marks are the means around their 10% and 90% points. Its count includes its share of the bonds, so a formally empty shell has one too.", "Energies are from the Fermi level, and states are counted down to −12 eV, or −17 for Zr 4d, Ge 4s and Ge 4p. A shell may have gaps between its marks, so its centre is a mean and needn't be a level. Weight in a distant band can pull a mark far out, and the centre too.", "Densities of states are of both spins, and are converged to about 5%, except beside narrow peaks and in dips. Those at the Fermi level are averaged over about 0.1 eV, so beside a steep edge they take in its tail.", "The rest of the states lies in shells that aren't named, such as most elements' outer s, or in no orbital, as between the atoms. Most metals' empty p shells aren't projected on, so their neighbours' counts and shares take in part of that weight.", "The remaining notes are on the crystal's structure and ground state.", "r²SCAN puts the magnetic metals Cr, Fe and Co too low in energy beside many of their compounds, so one that has been made can seem unstable, most of all where that element is among its competing phases.", "r²SCAN can give a metal moments that are too large, or that the real one lacks, and can choose the wrong order."], "values": {"filled_shells": {"Zr 4d": {"electrons_per_atom": 3.1, "centre_eV": -1.87, "lower_mark_eV": -4.8, "upper_mark_eV": -0.4}, "Fe 3d": {"electrons_per_atom": 6.7, "centre_eV": -2.26, "lower_mark_eV": -3.6, "upper_mark_eV": -0.7}, "Ge 4s": {"electrons_per_atom": 1.4, "centre_eV": -9.11, "lower_mark_eV": -9.8, "upper_mark_eV": -5.5}, "Ge 4p": {"electrons_per_atom": 3.2, "centre_eV": -3.01, "lower_mark_eV": -4.8, "upper_mark_eV": -1.0}}, "states_at_the_fermi_level_per_eV_per_atom": 0.53, "mean_states_per_eV_per_atom_in_ranges_from_the_fermi_level": {"−1.5 to 0 eV": 0.96, "−0.3 to 0 eV": 0.64, "0 to 0.3 eV": 0.52, "0 to 1.5 eV": 0.71}, "shares_at_the_fermi_level_percent": {"Zr 4d": 64, "Fe 3d": 17, "Ge 4p": 6, "Ge 4s": 1, "the rest": 12}, "states_at_the_fermi_level_per_eV_per_atom_of_its_element": {"Zr 4d": 0.68, "Fe 3d": 0.35, "Ge 4s": 0.014, "Ge 4p": 0.13}}, "structure": {"cell": {"a": 5.481, "b": 3.973, "c": 7.102, "beta": 109.35}, "sites": [["Zr", "2e", 0.2052, 0.25, 0.4381], ["Zr", "2e", 0.2108, 0.25, 0.914], ["Fe", "2e", 0.6594, 0.25, 0.286], ["Ge", "2e", 0.6539, 0.25, 0.7896]], "relaxed_in": "r²SCAN", "starting_structure": "a guess, made by putting other elements into a known structure and scaling its cell"}, "ground_state": {"method": "r²SCAN", "program": "our DFT code", "energy_above_hull_meV_per_atom": 150, "magnetic_order": "antiferromagnetic"}, "notes_on_the_results": {"notes": ["Within 1.5 eV of the Fermi level the density of states, per eV and atom and averaged over about 0.1 eV, is highest (1.28) at −0.60 eV. Within 1.5 eV of the Fermi level it is lowest (0.50) at +0.05 eV."]}, "run_times": {"this_property": ["Our DFT code, r²SCAN single point with density of states (8 atoms, 378 k-points, 2,210-point k-mesh for the density of states, spin-polarised): 2.7 min on 16 vCPUs (AMD EPYC)."]}}